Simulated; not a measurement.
{"film": "Rh", "face": "Rh(100)", "precursor": "Rh(C2H4)2(acac)", "co_reactants": ["O2", "H2"], "abbreviations": {"Hacac": "acetylacetone (enol), C5H8O2", "acac": "acetylacetonate, C5H7O2"}, "about": "A calculated cycle of thermal atomic layer deposition (ALD), in growth on one face of the film itself, so it says nothing of nucleation on another material. Its values are calculated, and use a measurement only where they say so. The precursor and the process may never have been tried, and volatility wasn't calculated. * marks an adsorbed species, (g) a gas and (s) a solid. Formulas show which atoms are joined, and no multiple bonds.", "caveat": "In rev-vdW-DF2's tests of this slab with Cl, CO and an adatom, a finer k-mesh than the energies' moved an energy of adsorption by up to 0.01 eV (0.6%), a wider cell (where the site was the same) by 0.007 eV (0.4%), and more held layers by 0.02 eV (1.1%), where the percentages are of those energies' mean size.", "series": ["Thermal ALD on Rh(100) with O2 and then H2, in which the metal's precursor changes", "Thermal ALD on Rh(100) from Rh(C2H4)2(acac), in which the co-reactant changes", "Thermal ALD from Rh(C2H4)2(acac) and O2 and then H2, in which the film or its face changes"], "conditions": "Rh(C2H4)2(acac) at 10 Pa for 2 s, then O2 at 100 Pa for 10 s, then H2 at 100 Pa for 10 s, each followed by 5 s in vacuum.", "method": {"slab": "The slab was cut from the crystal at rev-vdW-DF2's lattice (a = 3.811 Å), and is 7.6 Å thick, with its lowest 60% of atoms held. In rev-vdW-DF2 its surface energy is 14% above that of the lowest face that was tried, (111).", "dft": "Plane-wave PAW DFT in our DFT code. Each adsorbed fragment and each step was calculated alone on a slab about 11 to 14 Å wide. Learned potentials proposed poses and paths, and rev-vdW-DF2 gave the structures and the adsorbates' harmonic vibrations. r²SCAN+rVV10, optB88-vdW and RPBE are single points on those. optB88-vdW is close kin to rev-vdW-DF2, so their agreement shows little. RPBE has no dispersion, and can leave a molecule unbound on those structures, which acts as a false barrier to its landing, so its kinetics means little for bulky precursors.", "network": "The steps were listed by rule: the loss of each ligand, the scissions of small fragments, chosen transfers of H and of ligands, and the ways to volatile products. A step outside that list may be faster. A metal complex or silane that any of our cycles doses is taken only in the pose in which it lands, even where a step makes it on the face. Some have a form that is lower by 0.2 to about 2 eV, so such a step can be far too slow. A larger ligand breaks down only by the one or two routes that a rough search with the learned potential PET-MAD found easiest, and takes H in one order. That choice matters: for one Ru precursor, adding other cycles' carbon fragments cut the growth 7 to 600 times, and the precursor's own deposition thousands of times.", "rates": "Harmonic transition-state theory, on the adsorbates' own modes less a saddle's lowest, with those under 50 cm⁻¹ raised to that, and ideal gases with their full entropy. There's no tunnelling, and equivalent paths count once. Diffusion and a molecule's landing in its adsorbed state are assumed to have no barrier. An atom joins or leaves a solid, with no barrier, as a bare adatom. On a flat face a lone one usually lies well above the solid, so the last ligand may leave more easily at a real step or island. A metal atom can also do so with one of the face's O, as at a kink, and in a further run with one halogen. Either can give etching, which may or may not be real. Where DFT's layers of a compound film's own elements, or of Al or Zn, gather into islands, atoms also pass straight between those and the solids, which can speed etching as well as growth, though a step's values are a lone adatom's. Other atoms first have to leave theirs.", "simulation": "Our own mean-field rate equations, with 15 sites a nm² and nothing fitted to measurements, ran from the clean face for up to 100 cycles. Residues can go on building up for thousands, so even a growth that isn't marked as still changing may later fall, or stop. By-products never return, one with a metal, Si or B but no C or H leaves no faster than its vapour pressure in that functional allows (where it isn't also a reactant, and the calculated solids and 100 Pa of O2 can make it up; RPBE's is often many powers of ten above the others', and can give false etching), and the face keeps its structure. In a cycle, residues stay on top and block the face, and a solid that their chemical potentials favour is only noted. The precursor was also run by itself, on the steps that all its cycles on this face share, and once more with its metal's carbides, nitrides, oxides and phosphides free to grow and one atomic layer of the film within reach. Any carbon of its own can also become graphite, with no barrier, in a third such run, and in no other. In those three its own O, and its N except on a nitride, are crowded as its other fragments are. No other solid has a surface of its own, so the model can miss the growth of an oxide that ends a real window. The cycles ended sooner only where they repeated exactly, or were very slow to integrate. Any others are marked as still changing if their deposit varied by over 5% plus 0.005 atoms a nm² in the last 30, unless they swing. A swing's mean can depend on the time steps. Bare foreign adatoms that are under 1e-20 a site name no solid, unless the face also holds islands of them, or bare carbon chains.", "crowding": "A fragment's binding weakens as in DFT's layers of it, or of one with the same two or more atoms other than H, and steeply beyond the densest, which a small cell can make too sharp for a large ligand. Any other, and NH3, is raised by the layer's spreading pressure times its van der Waals footprint, and if it's volatile by at most its binding. Any attraction in DFT's layers is left out, unless single atoms gather into islands. A gas with a calculated vapour pressure counts as volatile above 1e-4 Pa, a sharp switch that can itself start or stop the growth. Only this cycle's own layers lend their curves, so another cycle on this face may crowd the same fragment differently. A molecule that may lie on top of the layer takes almost no room, so one that evaporates slowly can pile up past a layer. A metal complex's saddle is raised as its reactants are, and any other by the mean of its two sides. There are no hydrogen bonds between unlike species, so NH3 and H2O are hindered too much. In 5678 of our rev-vdW-DF2 calculations of a fragment or a saddle in a layer of another, made after this rule was chosen, the mean rise was 0.52 eV, and 0.80 eV by this rule, whose mean error was 0.50 eV (77% of the rises' mean size). 40% of those layers were of O, CO, Cl or F, and 75% on pure metals. A full layer can jam, since a step's products need their whole size in it, which can give a false lack of growth. Growth can be very sensitive to those sizes: making one residue 7% smaller cut one cycle's a hundredfold, and giving fragments that differ only in H their own sizes, in place of one, moved some onsets by over 200 K, in several functionals alike. The model also assumes that H crowds only H, that bare metal atoms crowd only each other, that a co-reactant's own O, N, halogen, Si, B, Al or Zn species crowd only each other (but for O beside a halide or oxide precursor), and that all the rest crowd each other. In DFT's layers those groups do crowd each other. The assumption stands in for a real layer's defects and for reactions on top of it, so the groups' amounts can add up to more than a real face holds. One further run has a single group. Where a layer was calculated in two cells, and its lone fragment binds more strongly in the wider one than in the narrower, that gain is left out, as is any smaller repulsion."}, "checks_against_measurements": ["This model missed our pass mark against published processes (70% of each outcome right, and temperatures within 50 K, better than guessing their median and 75% in order). So did an earlier version, whose cases guided its changes. It ran at its own doses, on flat faces, and is fitted to no case, but wasn't built blind to any. Growth counted, self-limited or not, at any temperature that the paper tried, unless one foreign solid stayed favoured. The figures are rev-vdW-DF2's. Its new cases are too few for a pass. Of 6 processes that grew the metal, it grew it in 3, but all of those are just old cases with one more dose. In 6 that grew an oxide or a nitride, it grew no metal, but nothing else either. For 7 precursors, its temperatures of decomposition were a mean 219 K from the published ones (42% of the absolute temperature; +162 K with its sign), or 120 K (23%; +40 K) if their carbon can become graphite, against 85 K for guessing their median. Many of the published ones are only upper bounds, and one is disputed. On the old cases, which are no test of the changes, it grew the metal in 19 of the 24 that did (RPBE in 4, and rev-vdW-DF2 in 2 if every adsorbate crowds every other), and wrongly in 3 of the 11 that didn't. It was off by 78 K (16%; +58 K) in 18 lowest reported temperatures of growth, against 47 K for guessing, and by 267 K (50%; +255 K) in 8 of decomposition, or 126 K (24%; +37 K) with graphite, against 86 K. Temperatures outside 50 to 650 °C count as those ends, and without graphite 9 of the 15 precursors didn't decompose below 650 °C. Most of the processes that grew the metal burn the ligands of Ru, Rh or Ir, and none confirms the model's growth from a chloride, or of a silicide or an aluminide.", "The model also missed our pass mark on published processes for Co, Cu, Ni, Pt, W and four nitrides, with no silicide or aluminide among them. They were listed beforehand, but the model was then changed after runs on closely related cycles, and a few weren't calculated. In rev-vdW-DF2 it grew the metal in 13 of 15 that did (7 if every adsorbate crowds every other, and 4 in RPBE), though two of those were only a Cu precursor's own decomposition. The count stayed at 13 until more of nitrogen's steps were added, which made it 14, but that came after these results had been seen, so the gain is no test. It grew the metal in just 2 of 12 more that had been set aside as poorer tests. It grew a conducting nitride in 2 of 10 that did, and only from 450 °C. Of 28 that gave an oxide, another nitride or nothing, it wrongly grew the conductor in 11 (4 with that crowding), and nothing in 14. With O₂ or O₃ as the only co-reactant, all 12 processes of Co, Cu, Ni and W really gave oxides, but it gave the metal in 7. It was off by a mean 122 K (23% of the absolute temperature; +89 K with its sign) in 11 lowest reported temperatures of growth, most of all on the nitrides, against 79 K for guessing their median. In 11 temperatures of decomposition, many only bounds and none on Cu or Ni, it was off by 264 K (51%; +264 K), or 135 K (26%; +84 K) with graphite, against 66 K. Those figures count as 650 °C the 2 that didn't grow below that, and the 7 that didn't decompose (1 with graphite).", "Against the tabulated enthalpies of 26 whole reactions of 12 precursors (halides, carbonyls and RuO₄), for each molecule of precursor, the mean absolute error was 1.57 eV (47% of the mean size) in rev-vdW-DF2, 1.59 (47%) in r²SCAN+rVV10, 1.94 (57%) in optB88-vdW and 1.76 (52%) in RPBE. Every one was too far uphill in every method, so the methods' spread doesn't show this error. VASP repeated three of them in all but RPBE, and was a further 0.05 to 0.36 eV uphill (2% to 13% of the error). In rev-vdW-DF2, 93 differences between them of over 0.3 eV (5.1 on average) were 15% off, and 95% had the right sign. So rev-vdW-DF2 missed our pass mark (0.5 eV and 15%). For 3 that burn two precursors' ligands, the mean absolute error was 5.53 eV (8.9% of the mean size) in rev-vdW-DF2, 4.46 (7.1%) in r²SCAN+rVV10, 5.67 (9.1%) in optB88-vdW and 4.88 (7.8%) in RPBE. So rev-vdW-DF2 missed our pass mark (the same).", "Against 15 barriers of small molecules on Ru, Rh, Ir and NiAl, derived from measurements (three are those of functionals that match molecular beams, one of them RPBE), the mean absolute error was 0.41 eV (46% of the mean size) in rev-vdW-DF2, 0.50 (55%) in r²SCAN+rVV10, 0.35 (39%) in optB88-vdW and 0.16 (18%) in RPBE. On average rev-vdW-DF2 put the 7 from the gas 0.56 eV (77%) too low, the 5 splittings on the surface 0.29 eV (31%) too low and the 3 recombinations 0.28 eV (22%) too high. In rev-vdW-DF2, 29 differences between them of over 0.2 eV (0.87 on average) were 58% off, and 86% had the right sign. So rev-vdW-DF2 missed our pass mark (0.2 eV and 25%, with differences under 50% off and 85% right in sign). RPBE met it. Trends between faces are barely tested. No measured case had a halogen, a precursor or a large ligand, or was on Mo or a silicide.", "Against 9 binding energies of H, O and small molecules on Ru, Rh and Ir, derived from measurements, the mean absolute error was 0.33 eV (29% of the mean size) in rev-vdW-DF2, 0.49 (43%) in r²SCAN+rVV10, 0.33 (29%) in optB88-vdW and 0.29 (25%) in RPBE. In rev-vdW-DF2, all of them were too strong. RPBE's error is mostly that of NH₃ and two alkanes, which it binds too weakly or not at all. In rev-vdW-DF2, 7 differences between them of over 0.2 eV (0.61 on average) were 25% off, and 100% had the right sign. So rev-vdW-DF2 missed our pass mark (0.2 eV and 25%, with differences under 50% off and 85% right in sign). Trends between faces are barely tested. No measured case had a halogen, a precursor or a large ligand, or was on Mo or a compound."], "this_network": {"fragments": 75, "steps": {"with a saddle": 140, "with no saddle on their lowest proposed path": 1, "with an estimated top": 1}, "layers": 12}, "how_steps_are_given": "Each functional's list is the reaction energy and the barrier (electronic, in eV), and log10 of the rate constant per second at 200, 300 and 400 °C. All are for the bare face, and count from reactants that lie apart, so crowding changes them. A rate is the constant times each reactant's coverage, and a landing's is for one site at its dose's pressure. The bonds and the prefactor are rev-vdW-DF2's, and the prefactor goes with the electronic barrier at 300 °C. The lists of fastest steps rank only scissions, chosen transfers and desorption, and not additions or most other reverse steps, which may be faster.", "cycle": {"simulation": "rev-vdW-DF2's at 250 °C", "outcome": "self-limited growth", "its last cycle's balance for each Rh atom, to two figures, without traces but with side reactions, which an endless supply of gas can make huge": "Rh(C2H4)2(acac)(g) + 0.2 H2(g) + 10 O2(g) → Rh(s) + 0.15 C2H4(g) + 6.7 CO2(g) + 2 CO(g) + 7.4 H2O(g)", "route": "One closed route along that cycle's net flows, for one unit of Rh. Others run beside it, so its net reaction needn't be the balance. On balance this route takes up no H2.", "net": {"reaction": "Rh(C2H4)2(acac)(g) + 43/4 O2(g) → Rh(s) + 7 CO2(g) + 2 CO(g) + 15/2 H2O(g)", "electronic energy, and free energy at 200, 300 and 400 °C with each gas at 1 bar, in eV": {"rev-vdW-DF2": [-42.85, -45.86, -46.51, -47.15], "r²SCAN+rVV10": [-42.14, -45.15, -45.8, -46.44], "optB88-vdW": [-42.75, -45.76, -46.41, -47.05], "RPBE": [-42.46, -45.47, -46.12, -46.76]}, "agreement": "The functionals agree on the sign at 300 °C, where they differ by up to 0.71 eV, or 2% of its mean size.", "by_other_methods": {"about": "Enthalpy at 298 K, partly from measurement. The gases and the solid's free atoms are in each method, in Gaussians, with rev-vdW-DF2's vibrations. The atoms condense by their elements' measured enthalpies of sublimation (CRC Handbook, 2000), and a compound forms from its elements in rev-vdW-DF2. It has no spin–orbit coupling, whose lowering of a heavy atom would put deposition further downhill. No rate or simulation uses it. Against the tabulated enthalpies of 12 reductions of gaseous halides and oxides by H₂, the mean absolute error was 0.46 eV (20% of the mean size) in ωB97M-V, 0.55 (23%) in ωB97M(2) and 0.35 (15%) in CCSD(T). So ωB97M-V missed our pass mark (0.5 eV and 15%). On the 26 reactions by which the slabs' methods were checked, the mean absolute error was 0.72 eV (21% of the mean size) in ωB97M-V, 0.85 (25%) in ωB97M(2) and 0.32 (9.4%) in CCSD(T). On the 3 that burn ligands, the mean absolute error was 1.68 eV (2.7% of the mean size) in ωB97M-V, 1.68 (2.7%) in ωB97M(2) and 0.32 (2.1%) in CCSD(T) (on the 1 that gave a value). No scored case had Rh or Ir.", "enthalpy_at_25_°C_eV": {"CCSD(T)": -46.9, "ωB97M-V": -46.18, "ωB97M(2)": -45.94}}}, "doses": [{"dose": "Rh(C2H4)2(acac)", "sum": "Rh(C2H4)2(acac)(g) → Rh(s) + 2 CO(g) + 13/2 H2(g) + 2 CHC* + 3 C*", "steps": [{"step": "Rh(C2H4)2(acac)(g) → Rh(C2H4)2(acac)*", "rev-vdW-DF2": [-3.04, 0.0, 3.7, 3.7, 3.6], "r²SCAN+rVV10": [-3.74, 0.0, 3.7, 3.7, 3.6], "optB88-vdW": [-2.97, 0.0, 3.7, 3.7, 3.6], "RPBE": [-0.08, 0.0, -2.0, -2.2, -2.3]}, {"step": "Rh(C2H4)2(acac)* → Rh(C2H4)(acac)* + C2H4*", "note": "Its top is the highest of several saddles.", "rev-vdW-DF2": [-0.91, 0.12, 11.8, 12.0, 12.2], "r²SCAN+rVV10": [-0.93, 0.16, 11.4, 11.7, 11.9], "optB88-vdW": [-0.92, 0.1, 12.0, 12.2, 12.4], "RPBE": [-1.07, 0.14, 11.7, 11.9, 12.1], "bonds_at_the_saddle": "Rh–C 2.13 Å", "log10_prefactor": 13.1}, {"step": "Rh(C2H4)(acac)* → Rh(C2H4)* + acac*", "rev-vdW-DF2": [0.17, 0.47, 8.1, 9.0, 9.6], "r²SCAN+rVV10": [0.22, 0.44, 8.4, 9.2, 9.8], "optB88-vdW": [0.16, 0.46, 8.3, 9.1, 9.7], "RPBE": [-0.02, 0.5, 7.7, 8.7, 9.3], "bonds_at_the_saddle": "Rh–O 2.85 Å", "log10_prefactor": 13.1}, {"step": "acac* → CH3C(O)CHC(CH2)O* + H*", "rev-vdW-DF2": [-0.43, 0.29, 10.1, 10.4, 10.6], "r²SCAN+rVV10": [-0.61, 0.18, 11.2, 11.3, 11.4], "optB88-vdW": [-0.36, 0.39, 9.0, 9.5, 9.8], "RPBE": [-0.03, 0.65, 6.2, 7.2, 7.9], "bonds_at_the_saddle": "C–H 1.43 Å", "log10_prefactor": 12.9}, {"step": "CH3C(O)CHC(CH2)O* → CH2C(O)CHC(CH2)O* + H*", "rev-vdW-DF2": [-0.44, 0.26, 11.3, 11.6, 11.8], "r²SCAN+rVV10": [-0.57, 0.2, 12.0, 12.2, 12.3], "optB88-vdW": [-0.39, 0.34, 10.5, 10.9, 11.2], "RPBE": [-0.29, 0.38, 10.1, 10.6, 10.9], "bonds_at_the_saddle": "C–H 1.41 Å", "log10_prefactor": 13.9}, {"step": "CH2C(O)CHC(CH2)O* → CH2C(O)CHC(CH)O* + H*", "rev-vdW-DF2": [0.24, 0.77, 6.3, 7.6, 8.4], "r²SCAN+rVV10": [0.24, 0.81, 6.0, 7.2, 8.1], "optB88-vdW": [0.32, 0.86, 5.4, 6.8, 7.8], "RPBE": [0.25, 0.78, 6.3, 7.5, 8.4], "bonds_at_the_saddle": "C–H 1.61 Å", "log10_prefactor": 14.3}, {"step": "CH2C(O)CHC(CH)O* → CH2C(O)CHC(C)O* + H*", "rev-vdW-DF2": [-0.04, 0.64, 8.2, 9.2, 9.9], "r²SCAN+rVV10": [-0.04, 0.69, 7.6, 8.7, 9.5], "optB88-vdW": [0.03, 0.71, 7.4, 8.6, 9.4], "RPBE": [-0.2, 0.48, 9.8, 10.6, 11.1], "bonds_at_the_saddle": "C–H 1.42 Å", "log10_prefactor": 14.8}, {"step": "CH2C(O)CHC(C)O* → CH2C(O)CHCO* + C*", "rev-vdW-DF2": [-1.03, 0.89, 4.2, 5.8, 6.9], "r²SCAN+rVV10": [-1.3, 0.89, 4.2, 5.8, 6.9], "optB88-vdW": [-0.93, 0.95, 3.6, 5.3, 6.5], "RPBE": [-0.67, 1.0, 3.0, 4.8, 6.1], "bonds_at_the_saddle": "C–C 1.82 Å", "log10_prefactor": 13.6}, {"step": "CH2C(O)CHCO* → CHC(O)CHCO* + H*", "rev-vdW-DF2": [0.38, 0.96, 4.5, 6.1, 7.2], "r²SCAN+rVV10": [0.39, 1.02, 3.9, 5.6, 6.7], "optB88-vdW": [0.45, 1.05, 3.6, 5.3, 6.5], "RPBE": [0.35, 0.94, 4.8, 6.3, 7.3], "bonds_at_the_saddle": "C–H 1.59 Å", "log10_prefactor": 14.5}, {"step": "CHC(O)CHCO* → CC(O)CHCO* + H*", "rev-vdW-DF2": [0.04, 0.68, 7.7, 8.8, 9.6], "r²SCAN+rVV10": [0.02, 0.72, 7.3, 8.5, 9.3], "optB88-vdW": [0.1, 0.74, 7.0, 8.3, 9.1], "RPBE": [-0.12, 0.53, 9.3, 10.1, 10.7], "bonds_at_the_saddle": "C–H 1.46 Å", "log10_prefactor": 14.8}, {"step": "CC(O)CHCO* → OCCHCO* + C*", "rev-vdW-DF2": [-0.56, 0.8, 5.5, 7.0, 8.0], "r²SCAN+rVV10": [-0.67, 0.82, 5.3, 6.8, 7.9], "optB88-vdW": [-0.52, 0.84, 5.2, 6.7, 7.8], "RPBE": [-0.46, 0.9, 4.5, 6.1, 7.3], "bonds_at_the_saddle": "C–C 2.14 Å", "log10_prefactor": 14.0}, {"step": "OCCHCO* → CHCO* + CO*", "rev-vdW-DF2": [-0.97, 0.23, 11.4, 11.8, 12.1], "r²SCAN+rVV10": [-0.96, 0.31, 10.6, 11.2, 11.5], "optB88-vdW": [-0.96, 0.26, 11.1, 11.6, 11.9], "RPBE": [-1.18, 0.07, 13.0, 13.1, 13.1], "bonds_at_the_saddle": "C–C 1.78 Å", "log10_prefactor": 13.9}, {"step": "Rh(C2H4)* → Rh* + C2H4*", "rev-vdW-DF2": [0.1, 8.7, 9.4, 9.8], "r²SCAN+rVV10": [0.07, 0.32, 9.3, 9.8, 10.2], "optB88-vdW": [0.1, 0.38, 8.6, 9.3, 9.7], "RPBE": [0.33, 0.65, 5.8, 6.9, 7.7], "bonds_at_the_saddle": "Rh–C 3.19 Å", "log10_prefactor": 12.6}, {"step": "C2H4* → CH2CH* + H*", "times": "2", "rev-vdW-DF2": [-0.2, 0.38, 10.0, 10.4, 10.7], "r²SCAN+rVV10": [-0.32, 0.3, 10.9, 11.2, 11.4], "optB88-vdW": [-0.06, 0.52, 8.5, 9.2, 9.7], "RPBE": [0.02, 0.57, 8.0, 8.8, 9.3], "bonds_at_the_saddle": "C–H 1.56 Å", "log10_prefactor": 13.8}, {"step": "CHCO* → CO* + CH*", "rev-vdW-DF2": [-1.21, 0.3, 10.0, 10.5, 10.9], "r²SCAN+rVV10": [-1.34, 0.27, 10.3, 10.7, 11.1], "optB88-vdW": [-1.17, 0.36, 9.4, 10.0, 10.4], "RPBE": [-1.23, 0.3, 10.0, 10.5, 10.8], "bonds_at_the_saddle": "C–C 1.59 Å", "log10_prefactor": 13.1}, {"step": "CH2CH* → C2H2* + H*", "times": "2", "rev-vdW-DF2": [-0.6, 0.1, 12.7, 12.8, 12.9], "r²SCAN+rVV10": [-0.66, 0.09, 12.8, 12.9, 12.9], "optB88-vdW": [-0.59, 0.12, 12.4, 12.6, 12.7], "RPBE": [-0.56, 0.12, 12.5, 12.6, 12.7], "bonds_at_the_saddle": "C–H 1.51 Å", "log10_prefactor": 13.6}, {"step": "C2H2* → CHC* + H*", "times": "2", "rev-vdW-DF2": [0.09, 6.3, 7.5, 8.4], "r²SCAN+rVV10": [-0.01, 0.75, 6.7, 7.9, 8.7], "optB88-vdW": [0.17, 0.86, 5.4, 6.9, 7.9], "RPBE": [0.16, 0.84, 5.7, 7.1, 8.1], "bonds_at_the_saddle": "C–H 1.54 Å", "log10_prefactor": 14.5}, {"step": "CO* → CO(g)", "times": "2", "rev-vdW-DF2": [2.12, 2.12, -6.1, -2.3, 0.3], "r²SCAN+rVV10": [2.33, 2.33, -8.4, -4.2, -1.3], "optB88-vdW": [2.06, 2.06, -5.5, -1.8, 0.7], "RPBE": [1.66, 1.66, -1.3, 1.7, 3.7], "log10_prefactor": 16.3}, {"step": "CH* → C* + H*", "rev-vdW-DF2": [-0.2, 0.64, 7.6, 8.6, 9.3], "r²SCAN+rVV10": [-0.31, 0.61, 8.0, 9.0, 9.6], "optB88-vdW": [-0.14, 0.74, 6.7, 7.8, 8.7], "RPBE": [-0.11, 0.73, 6.7, 7.9, 8.7], "bonds_at_the_saddle": "C–H 1.39 Å", "log10_prefactor": 14.3}, {"step": "2 H* → H2*, with no saddle by assumption", "times": "13/2", "note": "Many starts of H2* fell apart as they relaxed on the learned potential PET-MAD, so the simulation lets it split and rejoin with no saddle, beside any path that has one. DFT didn't test that.", "reaction_energy_eV": {"rev-vdW-DF2": 0.99, "r²SCAN+rVV10": 1.2, "optB88-vdW": 0.89, "RPBE": 0.8}}, {"step": "H2* → H2(g)", "times": "13/2", "rev-vdW-DF2": [0.05, 0.05, 11.3, 11.2, 11.2], "r²SCAN+rVV10": [0.08, 0.08, 11.0, 11.0, 11.0], "optB88-vdW": [0.07, 0.07, 11.1, 11.1, 11.1], "RPBE": [-0.05, 0.0, 12.4, 12.1, 11.9], "log10_prefactor": 11.7}, {"step": "Rh* → Rh(s)", "reaction_energy_eV": {"rev-vdW-DF2": -0.83, "r²SCAN+rVV10": -0.84, "optB88-vdW": -0.76, "RPBE": -0.67}}]}, {"dose": "O2", "sum": "43/4 O2(g) + 2 CHC* + 3 C* → 7 CO2(g) + H2O(g) + 13/2 O*", "steps": [{"step": "O2(g) → O2*", "times": "43/4", "rev-vdW-DF2": [-1.94, 0.0, 5.2, 5.1, 5.1], "r²SCAN+rVV10": [-1.91, 0.0, 5.2, 5.1, 5.1], "optB88-vdW": [-1.97, 0.0, 5.2, 5.1, 5.1], "RPBE": [-1.27, 0.0, 5.2, 5.1, 5.1]}, {"step": "O2* → 2 O*, with no saddle by assumption", "times": "43/4", "note": "Many starts of O2* fell apart as they relaxed on the learned potential PET-MAD, so the simulation lets it split and rejoin with no saddle, beside any path that has one. DFT didn't test that.", "reaction_energy_eV": {"rev-vdW-DF2": -2.43, "r²SCAN+rVV10": -2.73, "optB88-vdW": -2.43, "RPBE": -2.09}}, {"step": "CHC* + O* → C2* + OH*", "times": "2", "rev-vdW-DF2": [0.81, 1.2, 0.8, 2.8, 4.2], "r²SCAN+rVV10": [0.76, 1.28, -0.1, 2.1, 3.6], "optB88-vdW": [0.76, 1.23, 0.5, 2.5, 4.0], "RPBE": [0.73, 1.21, 0.7, 2.7, 4.2], "bonds_at_the_saddle": "C–H 1.35 Å, H–O 1.28 Å", "log10_prefactor": 13.4}, {"step": "2 OH* → H2O* + O*", "rev-vdW-DF2": [0.34, 0.34, 9.6, 10.1, 10.4], "r²SCAN+rVV10": [0.41, 0.41, 8.8, 9.4, 9.9], "optB88-vdW": [9.5, 10.0, 10.3], "RPBE": [0.29, 0.29, 9.6, 10.1, 10.4], "bonds_at_the_saddle": "O–H 1.03 Å, H–O 1.56 Å", "log10_prefactor": 13.1}, {"step": "C2* + O* → CCO*", "times": "2", "rev-vdW-DF2": [-1.03, 1.5, -3.6, -0.9, 1.0], "r²SCAN+rVV10": [-0.8, 1.73, -6.1, -2.9, -0.7], "optB88-vdW": [-1.02, 1.52, -3.9, -1.1, 0.8], "RPBE": [-1.4, 1.43, -2.9, -0.3, 1.6], "bonds_at_the_saddle": "C–O 1.90 Å", "log10_prefactor": 12.3}, {"step": "CCO* → CO* + C*", "times": "2", "rev-vdW-DF2": [-1.09, 0.42, 8.6, 9.3, 9.8], "r²SCAN+rVV10": [-1.26, 0.38, 9.1, 9.7, 10.1], "optB88-vdW": [-1.02, 0.51, 7.6, 8.5, 9.1], "RPBE": [-0.99, 0.48, 8.0, 8.8, 9.4], "bonds_at_the_saddle": "C–C 1.69 Å", "log10_prefactor": 13.0}, {"step": "H2O* → H2O(g)", "rev-vdW-DF2": [0.52, 0.52, 9.7, 10.5, 11.0], "r²SCAN+rVV10": [0.65, 0.65, 8.3, 9.3, 10.0], "optB88-vdW": [0.53, 0.53, 9.6, 10.4, 10.9], "RPBE": [0.12, 0.12, 13.0, 13.1, 13.1], "log10_prefactor": 15.0}, {"step": "C* + O* → CO*", "times": "5", "rev-vdW-DF2": [-0.24, 1.76, -6.1, -2.8, -0.5], "r²SCAN+rVV10": [-0.05, 1.95, -8.1, -4.5, -2.0], "optB88-vdW": [1.76, -6.1, -2.8, -0.5], "RPBE": [-0.64, 1.67, -5.1, -2.0, 0.2], "bonds_at_the_saddle": "C–O 1.87 Å", "log10_prefactor": 12.6}, {"step": "CO* + O* → CO2*", "times": "7", "rev-vdW-DF2": [0.68, 0.94, 2.1, 3.9, 5.1], "r²SCAN+rVV10": [0.67, 1.07, 0.8, 2.8, 4.1], "optB88-vdW": [0.71, 0.95, 2.0, 3.8, 5.0], "RPBE": [0.76, 0.96, 2.0, 3.7, 5.0], "bonds_at_the_saddle": "O–C 1.75 Å", "log10_prefactor": 12.1}, {"step": "CO2* → CO2(g)", "times": "7", "rev-vdW-DF2": [0.43, 0.43, 11.8, 12.6, 13.1], "r²SCAN+rVV10": [0.75, 0.75, 8.4, 9.8, 10.7], "optB88-vdW": [0.4, 0.4, 12.2, 12.9, 13.1], "RPBE": [-0.47, 0.0, 13.0, 13.1, 13.1], "log10_prefactor": 16.4}]}, {"dose": "H2", "sum": "13/2 H2(g) + 13/2 O* → 13/2 H2O(g)", "steps": [{"step": "H2(g) → H2*", "times": "13/2", "rev-vdW-DF2": [-0.05, 0.0, 5.8, 5.7, 5.7], "r²SCAN+rVV10": [-0.08, 0.0, 5.8, 5.7, 5.7], "optB88-vdW": [-0.07, 0.0, 5.8, 5.7, 5.7], "RPBE": [0.05, 0.05, 5.8, 5.7, 5.7]}, {"step": "H2* → 2 H*, with no saddle by assumption", "times": "13/2", "note": "Many starts of H2* fell apart as they relaxed on the learned potential PET-MAD, so the simulation lets it split and rejoin with no saddle, beside any path that has one. DFT didn't test that.", "reaction_energy_eV": {"rev-vdW-DF2": -0.99, "r²SCAN+rVV10": -1.2, "optB88-vdW": -0.89, "RPBE": -0.8}}, {"step": "H* + O* → OH*", "times": "13", "rev-vdW-DF2": [-0.03, 0.83, 4.2, 5.7, 6.7], "r²SCAN+rVV10": [0.03, 0.97, 2.7, 4.4, 5.6], "optB88-vdW": [-0.06, 0.85, 3.9, 5.5, 6.5], "RPBE": [-0.17, 0.78, 4.7, 6.1, 7.1], "bonds_at_the_saddle": "O–H 1.44 Å", "log10_prefactor": 13.0}, {"step": "2 OH* → H2O* + O*", "times": "13/2", "values": "as above"}, {"step": "H2O* → H2O(g)", "times": "13/2", "values": "as above"}]}]}, "competing_reactions": {"fastest_steps_of_each_reactant_and_ligand": {"Rh(C2H4)2(acac)*": [{"step": "Rh(C2H4)2(acac)* → Rh(C2H4)(acac)* + C2H4*", "values": "as above"}, {"step": "Rh(C2H4)2(acac)* → Rh(CH3C(O)CHC(CH2)O)(C2H4)2* + H*", "rev-vdW-DF2": [-0.5, 0.56, 8.1, 8.9, 9.5], "r²SCAN+rVV10": [-0.6, 0.5, 8.8, 9.4, 9.9], "optB88-vdW": [-0.47, 0.63, 7.3, 8.3, 8.9], "RPBE": [-0.35, 0.7, 6.7, 7.7, 8.5], "bonds_at_the_saddle": "C–H 1.49 Å", "log10_prefactor": 13.8}, {"step": "Rh(C2H4)2(acac)* → Rh(C2H4)2* + acac*", "note": "Its top is the highest of several saddles.", "rev-vdW-DF2": [-0.73, 5.9, 7.3, 8.3], "r²SCAN+rVV10": [-0.75, 0.91, 4.6, 6.3, 7.4], "optB88-vdW": [-0.7, 0.76, 6.3, 7.6, 8.6], "RPBE": [-0.92, 0.54, 8.6, 9.5, 10.2], "bonds_at_the_saddle": "Rh–O 3.25 Å", "log10_prefactor": 14.3}, {"step": "Rh(C2H4)2(acac)* → Rh(C2H4)2(acac)(g)", "rev-vdW-DF2": [3.04, 3.04, -12.9, -7.2, -3.1], "r²SCAN+rVV10": [3.74, 3.74, -20.3, -13.3, -8.4], "optB88-vdW": [2.97, 2.97, -12.1, -6.5, -2.6], "RPBE": [0.08, 0.08, 13.0, 13.1, 13.1], "log10_prefactor": 19.6}], "O2*": [{"step": "O2* → 2 O*", "rev-vdW-DF2": [-2.43, 0.05, 12.0, 12.1, 12.1], "r²SCAN+rVV10": [-2.73, 0.03, 12.1, 12.2, 12.2], "optB88-vdW": [-2.43, 0.04, 12.0, 12.1, 12.1], "RPBE": [-2.09, 0.08, 11.7, 11.8, 11.9], "bonds_at_the_saddle": "O–O 1.38 Å", "log10_prefactor": 12.5}, {"step": "O2* → O2(g)", "rev-vdW-DF2": [1.94, 1.94, -3.6, -0.2, 2.2], "r²SCAN+rVV10": [1.91, 1.91, -3.3, 0.1, 2.5], "optB88-vdW": [1.97, 1.97, -4.0, -0.4, 2.0], "RPBE": [1.27, 1.27, 3.4, 5.7, 7.2], "log10_prefactor": 16.9}], "H2*": [{"step": "H2* → 2 H*", "note": "Its lowest proposed path had no saddle. Any further barrier is the height of a pose on that path over the lowest one.", "rev-vdW-DF2": [-0.99, 0.01, 12.6, 12.7, 12.8], "r²SCAN+rVV10": [-1.2, 0.03, 12.4, 12.5, 12.6], "optB88-vdW": [-0.89, 0.01, 12.6, 12.7, 12.8], "RPBE": [-0.8, 0.0, 13.0, 13.1, 13.1], "log10_prefactor": 12.8}, {"step": "H2* → H2(g)", "values": "as above"}], "C2H4*": [{"step": "C2H4* → CH2CH* + H*", "values": "as above"}, {"step": "C2H4* → C2H4(g)", "rev-vdW-DF2": [1.43, 1.43, 1.3, 3.9, 5.6], "r²SCAN+rVV10": [1.67, 1.67, -1.2, 1.8, 3.9], "optB88-vdW": [1.4, 1.4, 1.7, 4.2, 5.9], "RPBE": [0.66, 0.66, 9.5, 10.6, 11.4], "log10_prefactor": 16.5}, {"step": "C2H4* + O* → CH2CH* + OH*", "rev-vdW-DF2": [-0.23, 1.07, 1.7, 3.5, 4.7], "r²SCAN+rVV10": [-0.29, 1.13, 1.1, 3.0, 4.3], "optB88-vdW": [-0.13, 1.14, 1.0, 2.9, 4.2], "RPBE": [-0.15, 1.14, 1.0, 2.9, 4.2], "bonds_at_the_saddle": "C–H 1.39 Å, H–O 1.23 Å", "log10_prefactor": 12.9}], "acac*": [{"step": "acac* → CH3C(O)CHC(CH2)O* + H*", "values": "as above"}, {"step": "acac* + O* → CH3C(O)CHC(CH2)O* + OH*", "rev-vdW-DF2": [-0.46, 0.86, 4.3, 5.6, 6.6], "r²SCAN+rVV10": [-0.58, 0.91, 3.8, 5.2, 6.2], "optB88-vdW": [-0.43, 0.87, 4.2, 5.6, 6.6], "RPBE": [-0.2, 0.94, 3.4, 4.9, 6.0], "bonds_at_the_saddle": "C–H 1.41 Å, H–O 1.20 Å", "log10_prefactor": 13.2}]}, "the_precursor_alone": {"about": "One dose and purge of the precursor on the clean face at 400 °C, in rev-vdW-DF2's simulation.", "gases_given_off_less_taken_up_per_nm2": {"H2(g)": 9.6, "CO(g)": 2.9, "Rh(C2H4)2(acac)(g)": -1.4, "C2H4(g)": 0.54}, "left_on_each_nm2": {"C*": 8.9}, "one_of_its_routes": "Rh(C2H4)2(acac)(g) → Rh(s) + 2 C2H4(g) + 2 CO(g) + 7/2 H2(g) + 3 C*", "steps": [{"step": "Rh(C2H4)2(acac)(g) → Rh(C2H4)2(acac)*", "values": "as above"}, {"step": "Rh(C2H4)2(acac)* → Rh(C2H4)(acac)* + C2H4*", "values": "as above"}, {"step": "Rh(C2H4)(acac)* → Rh(C2H4)* + acac*", "values": "as above"}, {"step": "acac* → CH3C(O)CHC(CH2)O* + H*", "values": "as above"}, {"step": "CH3C(O)CHC(CH2)O* → CH2C(O)CHC(CH2)O* + H*", "values": "as above"}, {"step": "CH2C(O)CHC(CH2)O* → CH2C(O)CHC(CH)O* + H*", "values": "as above"}, {"step": "CH2C(O)CHC(CH)O* → CH2C(O)CHC(C)O* + H*", "values": "as above"}, {"step": "CH2C(O)CHC(C)O* → CH2C(O)CHCO* + C*", "values": "as above"}, {"step": "CH2C(O)CHCO* → CHC(O)CHCO* + H*", "values": "as above"}, {"step": "CHC(O)CHCO* → CC(O)CHCO* + H*", "values": "as above"}, {"step": "CC(O)CHCO* → OCCHCO* + C*", "values": "as above"}, {"step": "OCCHCO* → CHCO* + CO*", "values": "as above"}, {"step": "Rh(C2H4)* → Rh* + C2H4*", "values": "as above"}, {"step": "CHCO* → CO* + CH*", "values": "as above"}, {"step": "C2H4* → C2H4(g)", "times": "2", "values": "as above"}, {"step": "CO* → CO(g)", "times": "2", "values": "as above"}, {"step": "CH* → C* + H*", "values": "as above"}, {"step": "2 H* → H2*, with no saddle by assumption", "times": "7/2", "values": "as above"}, {"step": "H2* → H2(g)", "times": "7/2", "values": "as above"}, {"step": "Rh* → Rh(s)", "values": "as above"}]}, "by_thermodynamics": {"about": "Each reactant's most favourable overall reaction by itself or with the film, whatever its rate, among the calculated solids and this network's gases, by rev-vdW-DF2's free energy at 300 °C.", "Rh(C2H4)2(acac)": {"reaction": "Rh(C2H4)2(acac)(g) → Rh(s) + 17/4 C(s) + CO2(g) + 15/4 CH4(g)", "electronic energy, and free energy at 200, 300 and 400 °C with each gas at 1 bar, in eV": {"rev-vdW-DF2": [-3.92, -6.36, -6.82, -7.26], "r²SCAN+rVV10": [-3.89, -6.33, -6.79, -7.23], "optB88-vdW": [-3.87, -6.32, -6.78, -7.22], "RPBE": [-3.81, -6.25, -6.71, -7.15]}, "agreement": "The functionals agree on the sign at 300 °C, where they differ by up to 0.11 eV, or 2% of its mean size."}, "O2": {"reaction": "Rh(s) + O2(g) → RhO2(s)", "electronic energy, and free energy at 200, 300 and 400 °C with each gas at 1 bar, in eV": {"rev-vdW-DF2": [-2.83, -1.84, -1.65, -1.45], "r²SCAN+rVV10": [-3.03, -2.04, -1.85, -1.66], "optB88-vdW": [-3.05, -2.07, -1.87, -1.68], "RPBE": [-1.83, -0.85, -0.65, -0.46]}, "agreement": "The functionals agree on the sign at 300 °C, where they differ by up to 1.22 eV, or 81% of its mean size."}, "H2": "none"}, "decomposition_in_the_gas": {"method": "Single points in Gaussian bases in our DFT code, on PBE0-D3(BJ) structures, for the single steps that a search with the learned potential OrbMol-v2 found likeliest. Saddles have transition-state theory's rates, and bonds that break without one a ceiling, from rejoining at every collision. The rates are for 10 Pa of the vapour in 100 Pa of N2, and are forward ones alone, so less is lost where the products rejoin. Surfaces, chains and routes of several steps aren't counted, and can be far faster. Against 5 measured rates of silanes' and aluminium alkyls' eliminations at high pressure, the rates were off by a mean factor of 18.1 in ωB97M-V, 19.8 in PBE0-D3(BJ) and 86.0 in r²SCAN-D4. As free-energy barriers, in ωB97M-V, 8 differences between them of over 0.2 eV (0.68 on average) were 29% off, and 100% had the right sign. So ωB97M-V missed our pass mark (tenfold, with differences under 50% off and 85% right in sign). No transition metal's rate was checked, nor the slowing at low pressure. These rates aren't in the simulation.", "Rh(C2H4)2(acac)": {"fastest_at_400_°C": "Rh(C2H4)2(acac) → Rh(C2H4)(acac) + C2H4", "log10 of a ceiling on the calculated channels' forward rate per second at 200, 300 and 400 °C": {"ωB97M-V": [1.4, 4.4, 6.1], "PBE0-D3(BJ)": [0.0, 3.3, 5.5], "r²SCAN-D4": [-1.6, 2.0, 4.5], "ωB97M(2)": [-1.4, 2.2, 4.6], "CCSD(T)": [-1.0, 2.5, 4.9]}}, "O2": {"fastest_at_400_°C": "O2 → 2 O", "log10 of a ceiling on the calculated channels' forward rate per second at 200, 300 and 400 °C": {"ωB97M-V": [-48.3, -38.7, -32.0], "PBE0-D3(BJ)": [-49.1, -39.4, -32.5], "r²SCAN-D4": [-51.4, -41.2, -34.1], "ωB97M(2)": [-47.9, -38.4, -31.7], "CCSD(T)": [-45.8, -36.6, -30.2]}}, "H2": {"fastest_at_400_°C": "H2 → 2 H", "log10 of a ceiling on the calculated channels' forward rate per second at 200, 300 and 400 °C": {"ωB97M-V": [-39.8, -31.6, -25.8], "PBE0-D3(BJ)": [-38.0, -30.1, -24.5], "r²SCAN-D4": [-39.4, -31.3, -25.6], "ωB97M(2)": [-39.8, -31.6, -25.8], "CCSD(T)": [-40.2, -31.9, -26.1]}}}}, "simulated_growth": {"about": "Simulated every 25 °C. Growth is the metal's atoms a nm² in the last cycle, and counts from 0.15. It's unlimited, as in chemical vapour deposition, if it's over 30 or if a dose of the precursor by itself still deposits over a quarter as much after 200 to 1,900 s of it, on the shared steps, which lack any traps or routes that this cycle's add. That deposit may then still be changing, by tenfold or more. What one reactant deposits otherwise is named at about that share, and etching is a net loss of the metal. Such rates assume an endless supply of gas. Self-limited growth needn't be saturated, since the cycle may clear the residues that stop a reactant by itself. A window is where growth is self-limited, the metal's share of the deposit is within 9 at.% of the film's, the precursor doesn't go on depositing with its residues, and no foreign solid is named. One is named only if it's favoured at the end of every dose (in unlimited growth, of the precursor's), among the elements and the incomplete set of compounds, nearly all binary, that were calculated. The face also has to hold over one atom a nm² of each of its foreign elements, even if only in whole ligands, so a solid may be favoured within a window too. Of several, the one that gains most for each of its atoms is named, though another may be more stable. Where the cycles swing, and no solid passes that test in all of them, one that passes it in over half of them is named. All four functionals put every checked deposition from a halide, a carbonyl or RuO4 too far uphill, by about half of its enthalpy's mean size, so a lack of growth, or etching, may be false even where they agree.", "doubt": "The precursor's carbon has no sink in the model's main runs, so any that stays shuts the face, and limits the growth by assumption. A lack of deposition by the precursor alone, or a window's upper end, is therefore no sign that it's stable. In the other limit, if its carbon can also become graphite with no barrier, which may be too easy, the precursor alone first goes on depositing at 175 °C in rev-vdW-DF2. Only bare C atoms and chains become graphite, so any other fragments can jam the face, and delay that by over 100 K. RhO2 leaves as fast as its vapour pressure in the model allows at 350 to 425 °C in RPBE. That rate is an upper bound, and the pressure can be several powers of ten off, so any etching, onset or end of growth there is unsure. Up to 400 °C the film is etched as RhO2 in only some functionals (375 to 400 °C in RPBE), so that may be their error. At 375 °C that gas's vapour pressure is about 1e-17 Pa in rev-vdW-DF2, 1e-23 Pa in r²SCAN+rVV10, 1e-18 Pa in optB88-vdW and 1e-5 Pa in RPBE. Near or below the simulated amounts of O*, DFT's layers rebuild the face or react, so their saturation is unsure, and a real face may go on reacting.", "rev-vdW-DF2": {"outcomes": {"50 °C": "no growth of Rh, with solid C favoured", "75 to 650 °C": "self-limited growth"}, "°C": [100, 150, 200, 250, 300, 350, 400], "Rh in a cycle": [1.8, 1.8, 1.8, 1.6, 1.4, 1.4, 1.4], "Rh from the precursor alone, with no sink for its carbon": [0, 0, 0, 0, 0, 0, 0], "Rh from the precursor alone, if its residues can form solids, and its carbon graphite, with no barrier": [0.0074, 0.067, 3.6, 60, 470, 2500, 12000], "still_changing_in_the_last_cycle": "50 °C", "C left in broken ligands by its first dose": [15, 15, 12, 10, 9.5, 9.2, 8.9], "at_50_°C_where_the_cycles_give_no_growth": {"left_on_each_nm2": {"H*": 4.9, "CC(O)CHC(O)O*": 1.2, "CH2C(O)CHC(C)O*": 1.2, "CHCHO*": 0.56}}}, "r²SCAN+rVV10": {"outcomes": {"50 °C": "no growth of Rh", "75 to 650 °C": "self-limited growth"}, "°C": [100, 150, 200, 250, 300, 350, 400], "Rh in a cycle": [1.4, 1.7, 1.7, 1.6, 1.5, 1.4, 1.4], "Rh from the precursor alone, with no sink for its carbon": [0, 0, 0, 0, 0, 0, 0], "Rh from the precursor alone, if its residues can form solids, and its carbon graphite, with no barrier": [0, 0.011, 0.34, 6.9, 88, 840, 4500], "C left in broken ligands by its first dose": [15, 15, 15, 12, 10, 9.4, 9.0], "at_50_°C_where_the_cycles_give_no_growth": {"left_on_each_nm2": {"H*": 14, "CH2C(O)CHC(CH2)O*": 1.8, "CC(O)CHC(O)O*": 0.95, "CH2C(O)CHC(C)O*": 0.42}, "most_limiting_step": "acac* + H* → Hacac*, in the dose and purge of H2. Its barrier on the bare face is 0.99 eV. Made ten times faster both ways, it raises the growth a few cycles later from 0.012 to 0.051, the most of 2 tried that pile up no residue. Over the last 20 of 200 more cycles the mean growth is 0.073 with that haste, and 0.028 without."}}, "optB88-vdW": {"outcomes": {"50 to 75 °C": "no growth of Rh, with solid C favoured", "100 to 650 °C": "self-limited growth"}, "°C": [100, 150, 200, 250, 300, 350, 400], "Rh in a cycle": [1.9, 1.9, 1.9, 1.8, 1.5, 1.5, 1.5], "Rh from the precursor alone, with no sink for its carbon": [0, 0, 0, 0, 0, 0, 0], "Rh from the precursor alone, if its residues can form solids, and its carbon graphite, with no barrier": [0.0072, 0.27, 6.8, 160, 1400, 8300, 35000], "C left in broken ligands by its first dose": [15, 15, 12, 11, 10, 9.4, 9.0], "at_75_°C_where_the_cycles_give_no_growth": {"left_on_each_nm2": {"CC(O)CHC(O)O*": 1.4, "CC(O)CHCO*": 1.3, "CH2C(O)CHC(C)O*": 0.9, "H*": 0.3}, "most_limiting_step": "acac* + H* → Hacac*, in the dose and purge of H2. Its barrier on the bare face is 0.91 eV. Made ten times faster both ways, it raises the growth a few cycles later from 0.072 to 0.15, the most of 25 tried that pile up no residue. Over the last 20 of 200 more cycles the mean growth is 0.15 with that haste, and 0.065 without."}}, "RPBE": {"outcomes": {"50 to 350 °C": "no growth of Rh", "375 to 650 °C": "etching"}, "°C": [100, 150, 200, 250, 300, 350, 400], "Rh in a cycle": [0.018, 0.016, 0.014, 0.013, 0.012, -0.052, -2.2], "Rh from the precursor alone, with no sink for its carbon": [0, 0, 0, 0, 0, 0, 0], "Rh from the precursor alone, if its residues can form solids, and its carbon graphite, with no barrier": [0, 0, 0, 0, 0, 0, 0], "C left in broken ligands by its first dose": [0.1, 0.082, 0.064, 0.041, 0.039, 0.039, 0.039], "at_350_°C_where_the_cycles_give_no_growth": {"left_on_each_nm2": {}}}, "rev-vdW-DF2, if every adsorbate crowds every other": {"50 to 75 °C": "no growth of Rh, with solid C favoured", "100 to 650 °C": "self-limited growth"}}, "one_simulated_cycle": {"about": "Cycle 3 of rev-vdW-DF2's simulation at 250 °C, on each nm². Only the largest amounts are given.", "doses": [{"dose": "Rh(C2H4)2(acac)", "gases_given_off_less_taken_up": {"H2(g)": 9.8, "CO(g)": 3.1, "Rh(C2H4)2(acac)(g)": -1.6, "C2H4(g)": 0.24}, "left_after_its_purge": {"C*": 4.8, "CHC*": 2.8}}, {"dose": "O2", "gases_given_off_less_taken_up": {"O2(g)": -16, "CO2(g)": 10, "H2O(g)": 1.4}, "left_after_its_purge": {"O*": 10}}, {"dose": "H2", "gases_given_off_less_taken_up": {"H2(g)": -10, "H2O(g)": 10}, "left_after_its_purge": {}}]}, "simulated_window_up_to_400_°C": {"rev-vdW-DF2": "75 to 400 °C", "r²SCAN+rVV10": "75 to 400 °C", "optB88-vdW": "100 to 400 °C", "RPBE": "none", "agreement": "The functionals disagree on whether there is one.", "rev-vdW-DF2, if every adsorbate crowds every other": "100 to 400 °C", "what the precursor's own deposition leaves of each window if its carbon can also become graphite with no barrier": {"rev-vdW-DF2": "75 to 150 °C", "r²SCAN+rVV10": "75 to 200 °C", "optB88-vdW": "100 to 150 °C"}, "caveat": "Within rev-vdW-DF2's window, a long dose of the precursor by itself favours solid C. It might go on decomposing on that solid, which the model can't show, so a real window may end far lower.", "solids_within_a_cycle": "At 250 °C rev-vdW-DF2 favours solid C after Rh(C2H4)2(acac), by 0.66 eV an atom; and RhO2 after O2, by 0.48 eV an atom. The model keeps such atoms on top, for another dose to remove, so a real film may be less pure, or that solid."}}